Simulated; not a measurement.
{"formula": "BaPb4S5", "space_group": "Immm", "property": "orbital make-up of the electronic states", "method": {"name": "r²SCAN+rVV10, with Löwdin's projections of the states", "program": "our DFT code", "known_error": "In our tests on 61 crystals, our DFT code and VASP agreed within 0.05 eV on a centre and 1 point on a share nine times in ten, but another choice of orbitals often changes a share by 10 to 60% of itself, and typically moves a centre by 0.1 eV, or by 0.3 for an early metal's d and 0.7 for a metal's p."}, "notes": ["Our DFT code projects the states on free atoms' orbitals, made orthogonal by Löwdin's method, and our own script averages over energy, so counts and shares are approximate.", "A shell's centre is the mean energy of the middle 80% of its filled states, over all its element's atoms, and its marks are the means around their 10% and 90% points. Its count includes its share of the bonds, so a formally empty shell has one too.", "Energies are from the valence-band top, and states are counted down to −17 eV. A shell may have gaps between its marks, so its centre is a mean and needn't be a level. Weight in a distant band can pull a mark far out, and the centre too.", "The shares of the highest filled and the lowest empty state are means over any states that are degenerate with them. Those within 0.3 eV can differ, since a flatter band nearby can outweigh that state.", "The rest of the states lies in shells that aren't named, such as most elements' outer s, or in no orbital, as between the atoms. Most metals' empty p shells aren't projected on, so their neighbours' counts and shares take in part of that weight.", "The empty d shell of Ba is projected on for the shares, and not for the counts.", "The d shell of Ba is wide enough to take in part of the neighbours' states, so its weight in the filled states can be too high.", "These states are calculated without spin–orbit coupling, which would split Ba 5p and Pb 6p.", "The remaining notes are on the crystal's structure and ground state.", "Without spin–orbit coupling, the gap in r²SCAN+rVV10 of a compound of Pb, Bi or Po can be far wider than the real one, as it is in PbTe and Bi₂Te₃.", "With spin–orbit coupling a gap in r²SCAN+rVV10 is usually too narrow, so it needn't be nearer the real one than the gap without."], "values": {"filled_shells": {"Ba 5p": {"electrons_per_atom": 6.0, "centre_eV": -12.44, "lower_mark_eV": -13.4, "upper_mark_eV": -11.1}, "Pb 6s": {"electrons_per_atom": 1.9, "centre_eV": -7.15, "lower_mark_eV": -9.3, "upper_mark_eV": -1.3}, "Pb 6p": {"electrons_per_atom": 1.5, "centre_eV": null, "lower_mark_eV": null, "upper_mark_eV": -1.6}, "S 3p": {"electrons_per_atom": 4.8, "centre_eV": -2.25, "lower_mark_eV": -4.8, "upper_mark_eV": -0.9}}, "shares_within_0.3_eV_of_the_valence_band_top_percent": {"S 3p": 63, "Pb 6s": 25, "Pb 6p": 5, "Ba 5d": 4, "the rest": 2}, "shares_within_0.3_eV_of_the_conduction_band_bottom_percent": {"Pb 6p": 70, "S 3p": 7, "Ba 5d": 1, "Pb 6s": 1, "the rest": 21}, "shares_of_the_highest_filled_state_percent": {"S 3p": 67, "Pb 6s": 27, "Ba 5d": 3, "Pb 6p": 1, "the rest": 2}, "shares_of_the_lowest_empty_state_percent": {"Pb 6p": 67, "S 3p": 6, "Ba 5d": 3, "Pb 6s": 1, "the rest": 24}}, "structure": {"cell": {"a": 4.258, "b": 6.04, "c": 21.368}, "sites": [["Ba", "2a", 0, 0, 0], ["Pb", "4i", 0, 0, 0.2023], ["Pb", "4i", 0, 0, 0.3978], ["S", "2d", 0.5, 0, 0.5], ["S", "4j", 0.5, 0, 0.107], ["S", "4j", 0.5, 0, 0.3023]], "relaxed_in": "r²SCAN+rVV10", "starting_structure": "a calculated one from the Alexandria database"}, "ground_state": {"method": "r²SCAN+rVV10", "program": "our DFT code", "energy_above_hull_meV_per_atom": 10, "magnetic_order": "none"}, "notes_on_the_results": {"notes": ["Part of Pb 6p lies far down, among the s bands, which pull its lower mark down to −12.4 eV, and can pull its centre too, which comes out at −4.08 eV, so neither is given as a value.", "Ba 5p nowhere holds most of the states, so it has no band of its own."]}, "run_times": {"this_property": ["Our DFT code, r²SCAN+rVV10 single point with density of states, 2 runs (10 atoms, 6×6×6 k-mesh, 13×13×13 k-mesh for the density of states): 51 to 66 s each on 16 vCPUs (Intel Xeon).", "Of these, the runs added for the analysis of the shells (methods run: r²SCAN+rVV10) used 18 vCPU-minutes.", "Of these, the runs added for the analysis of the band edges (methods run: r²SCAN+rVV10) used 14 vCPU-minutes.", "A calculation may also rest on runs that weren't added for it."]}}